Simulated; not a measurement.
{"formula": "Ba6BiSb2Br3", "space_group": "C2/m", "property": "Mössbauer parameters", "of": {"nucleus": "121Sb"}, "method": {"name": "r²SCAN+rVV10", "program": "dft", "known_error": "In our tests its isomer shifts missed 16 measured ones by 0.5 mm/s on average, and its quadrupole couplings missed 83 measured ones of various elements, three of them Sb's, by 10% in the median."}, "notes": ["The parameters are for atoms at rest. Velocities are for the γ ray of 37.13 keV. The coupling is eQVzz, for the ground level's tabulated quadrupole moment Q of −543 mb (Stone, IAEA, INDC(NDS)-0833, 2021).", "The isomer shift is against InSb, from the density at the nucleus by a straight line that is fitted to the measured shifts of 16 sites. In our tests that line put InSb itself at +0.47 mm/s, and not at zero. How well it ranks similar crystals hasn't been tested.", "Spin–orbit coupling is left out, which can move the gradients at and beside Bi and Sb. In our tests it moved some heavy elements' by next to nothing, and Bi's in Bi₂Se₃ by over half.", "The remaining notes are on the crystal's structure and ground state.", "The ground state's two gaps alone don't show whether spin–orbit coupling has inverted the bands.", "Without spin–orbit coupling, the gap in r²SCAN+rVV10 of a compound of Pb, Bi or Po can be far wider than the real one, as it is in PbTe and Bi₂Te₃.", "With spin–orbit coupling a gap in r²SCAN+rVV10 is usually too narrow, unless the bands are inverted, so it needn't be nearer the real one than the gap without."], "structure": {"cell": {"a": 21.083, "b": 5.023, "c": 9.603, "beta": 99.42}, "sites": [["Ba", "4i", 0.1648, 0, 0.0932], ["Ba", "4i", 0.1699, 0, 0.5765], ["Ba", "4i", 0.4969, 0, 0.7543], ["Bi", "2a", 0, 0, 0], ["Sb", "4i", 0.3334, 0, 0.6653], ["Br", "2c", 0, 0, 0.5], ["Br", "4i", 0.333, 0, 0.1659]], "relaxed_in": "r²SCAN+rVV10", "starting_structure": "a calculated one from the Alexandria database"}, "values": {"sites": {"Sb": {"isomer_shift_mm_per_s": 1.16, "quadrupole_coupling_mm_per_s": -2.51, "Vzz_1e21_V_per_m2": 5.73, "asymmetry": 0.02, "Vzz_axis": "at 58° to its shortest bond (to Ba)"}}}, "ground_state": {"method": "r²SCAN+rVV10", "program": "dft", "energy_above_hull_meV_per_atom": 36, "magnetic_order": "none"}, "notes_on_the_results": {"notes": ["By Löwdin's projections, Sb's valence shell holds 1.52 s and 4.05 p electrons, of which the p orbital along the axis of Vzz holds 1.36 electrons, and the two across it 1.35 each on average. These counts move charge from anions to cations, so they compare only between sites with like neighbours, and to about 0.03 electron. In our tests an imbalance of under 0.2 electron followed the gradient poorly. In a few test crystals an s electron was worth about −19 mm/s of shift, and a p electron +1."]}, "run_times": {"this_property": ["r²SCAN+rVV10 single point with electric field gradients (12 atoms, 80 k-points): 15 s on 16 vCPUs (Intel Xeon).", "r²SCAN+rVV10 single point (12 atoms, 80 k-points): 19 s on 16 vCPUs (Intel Xeon).", "Together these used 9.1 vCPU-minutes."]}}